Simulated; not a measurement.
{"formula": "CaLaPtGe2", "space_group": "C2/m", "property": "pair of antisites", "of": {"defect": "Ca and La on each other's sites", "charge": 0}, "method": {"name": "r²SCAN supercell, relaxed in a fixed cell", "program": "dft", "known_error": "It wasn't checked against measurement; in our tests larger cells changed it by up to 0.52 eV, and may change it by more where the two atoms aren't neighbours or leave their sites."}, "notes": ["Two nearby atoms of unlike elements, from among Ca, Ge, La and Pt, were exchanged in a supercell of 50 atoms that repeats every 11.1 Å, and all atoms were relaxed in the fixed cell.", "An element's sites are numbered in the order in which the structure lists them.", "The values leave out spin–orbit coupling."], "caution": "The crystal's structure or ground state is in some doubt; see the notes after the results.", "values": {"energy_to_exchange_two_nearby_atoms_eV": 0.35}, "structure": {"cell": {"a": 11.084, "b": 4.356, "c": 11.511, "beta": 121.44}, "sites": [["Ca", "4i", 0.1958, 0, 0.1017], ["La", "4i", 0.0548, 0, 0.3469], ["Pt", "4i", 0.25, 0, 0.6874], ["Ge", "4i", 0.3712, 0, 0.4159], ["Ge", "4i", 0.4964, 0, 0.1105]], "relaxed_in": "r²SCAN", "starting_structure": "a calculated one from the Open Quantum Materials Database"}, "ground_state": {"method": "r²SCAN", "program": "dft", "energy_above_hull_meV_per_atom": 0, "magnetic_order": "none"}, "notes_on_the_results": {"notes": ["The cheapest pair that stays exchanged is Ca–La (3.87 Å), whose exchange takes 0.35 eV.", "The mean distance to the atoms that were nearest to each site goes from 3.13 to 3.15 Å with La on Ca's site (2 Pt and 6 Ge, which end at 3.07 to 3.28 Å) and from 3.26 to 3.25 Å with Ca on La's site (4 Pt and 7 Ge, which end at 3.17 to 3.33 Å).", "A learned potential (PET-OMat) gave DFT its first guesses, and found no other low minimum by pushing the atoms around this pair, leaving aside any in which it goes back. Also relaxed: Ca–La (4.10 Å), 0.01 eV higher; Ca–La (4.41 Å), 0.03 eV higher; Ge1–Pt (2.51 Å), 0.38 eV higher; Ge2–Pt (2.55 Å), 0.40 eV higher; Ge1–La (3.17 Å), 3.41 eV higher; Ca–Pt (5.30 Å), 3.88 eV higher; Ca–Ge1 (5.34 Å), 4.04 eV higher; Ca–Ge1 (5.10 Å), 4.16 eV higher; Ca–Pt (5.23 Å), 4.16 eV higher; Ca–Pt (5.11 Å), 4.32 eV higher. Part of that comparison is only on the relaxation's coarser k-points. Ca–Pt (3.08 Å), La–Pt (3.35 Å), La–Pt (3.24 Å), La–Pt (3.19 Å), Ge1–La (3.25 Å), Ca–Ge1 (3.09 Å) and Ge2–La (3.28 Å) don't count, since on relaxing one of the two atoms goes back to its own site. Further pairs were relaxed only with that potential, which puts Ca–Ge2 (3.28 Å), Ca–Ge2 (3.13 Å), Ge1–La (3.35 Å) and 6 more higher, though it can misrank them.", "The remaining notes are on the crystal's structure and ground state.", "The crystal's relaxation moved far from the starting structure."]}, "run_times": {"this_property": ["The learned potential PET-OMat, relaxations of a supercell with an antisite pair, 2 runs (50 atoms): 35 s (11 defect positions) and 47 s (16 defect positions) on 16 vCPUs (AMD EPYC).", "r²SCAN relaxation in a fixed cell, 20 runs (50 atoms, 20 k-points): from 38 s (4 steps) to 10 min (19 steps) on 16 vCPUs, summing to 67 min.", "r²SCAN single point, 41 runs: from 44 s (10 atoms, 600 k-points) to 8.8 min (50 atoms, 20 k-points, spin-polarised) on 16 vCPUs, summing to 1.7 h.", "r²SCAN single point (10 atoms, 100 k-points): 24 s on 4 vCPUs (Intel Xeon).", "Together these used 46 vCPU-hours.", "Its runs, timed or not, include those on the perfect crystal."]}}